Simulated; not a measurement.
{"formula": "NaHoSe2", "space_group": "R-3m", "property": "phonon spectrum", "method": {"name": "harmonic phonons by finite displacements in r²SCAN+rVV10", "program": "Our DFT code for the forces and phonopy 4.13 for the interpolation, with our own scripts for the force constants and sums", "known_error": "In our tests of r²SCAN on insulators without moments, the highest optical frequency at Γ, without any longitudinal shift, was typically 1.3% from the measured one (91 crystals) and the entropy at 298 K 1.2% (62), with nine in ten within about 6 and 4%, but one soft polar mode was 30% too low."}, "notes": ["The force constants are from frozen waves at 8 distinct wavevectors, on a superlattice that is at least 16 Å across.", "The LO–TO splitting is from Born charges and ε∞ found by perturbation theory in our DFT code with r²SCAN.", "The optical frequencies at Γ are without the shift of the longitudinal modes.", "The sums over the modes are given whether or not the crystal survives to each temperature, and leave out anharmonicity and thermal expansion.", "The sums also lack the part of the 4f electrons that are held in the core.", "An instability between the calculated wavevectors could be missed, as could a weak one to a uniform strain.", "The Debye temperature is that of a Debye spectrum with the same mean frequency, and can lie far from the usual one, which rests on the sound waves.", "The dispersion's lines are in the reciprocal axes of the conventional cell, and run from Γ up to the wave that doubles the primitive cell. A point with * is interpolated, which is least sure for the lowest branches, and can make a real mode imaginary. At ζ = 0 the longitudinal modes have their shift for that direction.", "Wavevectors q are in the reciprocal axes of the conventional cell.", "Our tests of these vibrations against measurement had no crystal with a partly filled 4f shell in the core.", "The remaining notes are on the crystal's structure and ground state.", "Ho is calculated as trivalent, with its 4f electrons held in the core, so their moment and levels are left out. Its PAW file is pslibrary's, regenerated with an added f projector that was set by agreement with VASP.", "The gap in r²SCAN+rVV10 is usually too narrow, but the 4f levels that are left out, above all Pr's and Tb's, can really lie inside a wide gap, and make the real one narrower still."], "values": {"has_imaginary_modes": false, "highest_frequency_cm-1": 227, "optical_frequencies_at_gamma_cm-1": [113, 113, 135, 135, 148, 148, 165, 171, 193], "highest_longitudinal_frequency_at_gamma_cm-1": 227, "frequencies_at_zone_boundary_cm-1": {"q = (0, 0, 3/2)": [36, 36, 58, 105, 105, 129, 129, 146, 155, 155, 207, 224], "q = (0, 1/2, 1)": [62, 69, 97, 118, 134, 136, 138, 157, 166, 174, 174, 188], "q = (1/2, 0, 1/2)": [70, 72, 111, 113, 137, 141, 144, 156, 158, 166, 170, 186]}, "dispersion_cm-1": {"(ζ, 0, 0)": {"ζ = 0": [0, 0, 0, 113, 120, 135, 135, 148, 165, 171, 193, 221], "ζ = 3/8*": [66, 68, 101, 112, 136, 140, 143, 148, 157, 170, 174, 197], "ζ = 3/4": [45, 52, 78, 116, 134, 136, 153, 156, 158, 170, 175, 185], "ζ = 9/8*": [42, 42, 57, 106, 117, 131, 142, 153, 155, 158, 196, 215], "ζ = 3/2": [62, 69, 97, 118, 134, 136, 138, 157, 166, 174, 174, 188]}, "(ζ, ζ, 0)": {"ζ = 0": [0, 0, 0, 113, 120, 135, 135, 148, 165, 171, 193, 221], "ζ = 1/6*": [53, 64, 88, 119, 125, 138, 146, 151, 160, 170, 174, 202], "ζ = 1/4": [66, 83, 96, 130, 133, 141, 147, 158, 160, 168, 174, 179], "ζ = 1/3*": [69, 98, 98, 130, 140, 140, 149, 153, 164, 164, 174, 176], "ζ = 1/2": [62, 69, 97, 118, 134, 136, 138, 157, 166, 174, 174, 188]}, "(0, 0, ζ)": {"ζ = 0": [0, 0, 0, 113, 113, 135, 135, 148, 148, 171, 193, 227], "ζ = 3/8*": [14, 14, 21, 111, 111, 135, 135, 149, 149, 166, 196, 226], "ζ = 3/4*": [25, 25, 39, 108, 108, 133, 133, 152, 152, 157, 202, 225], "ζ = 9/8*": [33, 33, 52, 106, 106, 131, 131, 149, 154, 154, 206, 224], "ζ = 3/2": [36, 36, 58, 105, 105, 129, 129, 146, 155, 155, 207, 224]}}, "density_of_states": {"bin_width_cm-1": 20, "percent_of_modes": [0, 1, 6, 10, 6, 8, 16, 23, 20, 6, 2, 0]}, "mean_frequency_cm-1": 133, "mean_frequency_by_element_cm-1": {"Na": 150, "Ho": 104, "Se": 139}, "debye_temperature_of_the_mean_frequency_K": 255, "widest_gap_cm-1": 0, "zero_point_energy_meV_per_atom": 24.7, "vibrational_free_energy_meV_per_atom": {"50 K": 24, "100 K": 19, "200 K": -4, "298 K": -38, "600 K": -187, "1000 K": -445}, "vibrational_entropy_J_per_K_mol_atoms": {"50 K": 4.5, "100 K": 14.2, "200 K": 28.8, "298 K": 38.2, "600 K": 55.3, "1000 K": 67.9}, "isochoric_heat_capacity_J_per_K_mol_atoms": {"50 K": 9.2, "100 K": 18.3, "200 K": 23.0, "298 K": 24.0, "600 K": 24.7, "1000 K": 24.9}, "isochoric_specific_heat_at_298_K_J_per_g_K": 0.278, "mean_on_site_force_constant_N_per_m": {"Na": 32, "Ho": 127, "Se": 96}, "rms_displacement_along_one_axis_at_298_K_Å": {"Na": 0.133, "Ho": 0.09, "Se": 0.091}, "rms_displacement_along_one_axis_at_0_K_Å": {"Na": 0.072, "Ho": 0.035, "Se": 0.042}, "rms_displacement_by_axis_at_298_K_Å": {"Na": {"c": 0.125, "perpendicular to c": 0.137}, "Ho": {"c": 0.102, "perpendicular to c": 0.084}, "Se": {"c": 0.094, "perpendicular to c": 0.09}}}, "structure": {"cell": {"a": 4.085, "c": 20.578}, "sites": [["Na", "3a", 0, 0, 0], ["Ho", "3b", 0, 0, 0.5], ["Se", "6c", 0, 0, 0.2439]], "relaxed_in": "r²SCAN+rVV10", "starting_structure": "a calculated one from the Materials Project"}, "ground_state": {"method": "r²SCAN+rVV10", "program": "our DFT code", "energy_above_hull_meV_per_atom": 0, "magnetic_order_without_4f_moments": "none"}, "notes_on_the_results": {"notes": ["The zone's boundary is listed only where a wave doubles the cell. The softest mode there has 60% of its kinetic energy on Ho and 40% on Se, and moves the atoms mostly perpendicular to c. Ho moves furthest.", "The spectrum has no gap wider than 6 cm⁻¹."]}, "run_times": {"this_property": ["Our DFT code, r²SCAN+rVV10 single point, 19 runs: from 10 s (4 atoms, 256 k-points) to 42 s (8 atoms, 128 k-points) on 4 vCPUs (AMD EPYC), summing to 10 min.", "Our DFT code, r²SCAN+rVV10 single point, 15 runs (16 atoms, 64 k-points): 19 to 30 s each on 16 vCPUs (AMD EPYC), summing to 5.5 min.", "Our DFT code, r²SCAN DFPT permittivity and Born charges with their ground state (4 atoms, 108 k-points, 864-point k-mesh for the field's response in a reduced basis, 1,176-point k-mesh for the sum of the electric susceptibility): 3.9 min on 4 vCPUs (AMD EPYC).", "phonopy, phonon spectrum and thermal properties from given force constants (4 atoms): 2 s on 4 vCPUs (AMD EPYC).", "phonopy, phonon density of states from given force constants (4 atoms): 2 s on 4 vCPUs (AMD EPYC).", "phonopy, phonon dispersion from given force constants (4 atoms): 1 s on 4 vCPUs (AMD EPYC).", "Together these used 2.4 vCPU-hours."]}}